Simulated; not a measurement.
{"formula": "C9H12O4", "space_group": "P1", "property": "spin–orbit splittings at the band edges", "method": {"name": "r²SCAN with spin–orbit coupling", "program": "dft", "known_error": "In our tests on 11 semiconductors with no atom heavier than tellurium, r²SCAN's split-off energies were typically 5% under the measured ones (in Carrier and Wei, arXiv:cond-mat/0403409), while its gaps are usually too narrow, and its spin splittings have had only one test against measurement (Sakano et al., arXiv:1205.3005)."}, "notes": ["The bands, and so the gap, were made self-consistent with spin–orbit coupling, with no atom moved.", "Coordinates of k are in the reciprocal axes of the conventional cell.", "The remaining notes are on the crystal's structure and ground state.", "In a crystal of molecules, the gap in r²SCAN+rVV10 was typically 35 to 45% narrower than by G₀W₀ in our tests."], "values": {"r²SCAN_gap_without_the_coupling_eV": 3.4, "r²SCAN_gap_with_the_coupling_eV": 3.4, "valence_top_at": "near k = (0.04, 0.46, 0.58)", "conduction_bottom_at": "zone-boundary point k = (0, 0.5, 0)", "valence_spin_splitting_meV": 0, "valence_spin_splitting_coefficient_α_eV_Å": "under 0.05", "conduction_spin_splitting_meV": 0, "conduction_spin_splitting_coefficient_α_eV_Å": "under 0.05"}, "structure": {"cell": {"a": 5.346, "b": 7.424, "c": 11.159, "alpha": 77.76, "beta": 80.92, "gamma": 77.9}, "sites": [["C", "1a", 0, 0, 0], ["C", "1a", 0.0292, 0.5553, 0.416], ["C", "1a", 0.0815, 0.6037, 0.0368], ["C", "1a", 0.1454, 0.2772, 0.5338], ["C", "1a", 0.1834, 0.4694, 0.8395], ["C", "1a", 0.1696, 0.8826, 0.0937], ["C", "1a", 0.208, 0.695, 0.1116], ["C", "1a", 0.2375, 0.6091, 0.908], ["C", "1a", 0.3119, 0.9762, 0.1565], ["C", "1a", 0.3465, 0.1606, 0.612], ["C", "1a", 0.6171, 0.6588, 0.5604], ["C", "1a", 0.7333, 0.2071, 0.3011], ["C", "1a", 0.7152, 0.9765, 0.8444], ["C", "1a", 0.8721, 0.4784, 0.3459], ["C", "1a", 0.8785, 0.2928, 0.3676], ["C", "1a", 0.8987, 0.5722, 0.5468], ["C", "1a", 0.9215, 0.8757, 0.9244], ["C", "1a", 1.0292, 0.1637, 0.4648], ["H", "1a", 0.0481, 0.4642, 0.0819], ["H", "1a", 0.091, 0.6839, 0.3651], ["H", "1a", 0.1018, 0.1019, 0.9368], ["H", "1a", 0.1812, 0.0631, 0.4237], ["H", "1a", 0.281, 0.3292, 0.8774], ["H", "1a", 0.2613, 0.06, 0.6847], ["H", "1a", 0.2547, 0.5021, 0.742], ["H", "1a", 0.3441, 0.6085, 0.1721], ["H", "1a", 0.432, 0.2504, 0.653], ["H", "1a", 0.4442, 0.5944, 0.9127], ["H", "1a", 0.4973, 0.0827, 0.5551], ["H", "1a", 0.5464, 0.9408, 0.2764], ["H", "1a", 0.5028, 0.5758, 0.5291], ["H", "1a", 0.5058, 0.247, 0.1787], ["H", "1a", 0.5489, 0.6702, 0.6564], ["H", "1a", 0.5395, 0.0262, 0.9014], ["H", "1a", 0.5903, 0.8, 0.5052], ["H", "1a", 0.6733, 0.8818, 0.7908], ["H", "1a", 0.7525, 0.5731, 0.2805], ["H", "1a", 0.7791, 0.097, 0.7819], ["H", "1a", 0.8285, 0.0814, 0.0442], ["H", "1a", 0.9044, 0.0807, 0.5311], ["H", "1a", 1.0106, 0.6493, 0.5861], ["H", "1a", 0.9768, 0.4705, 0.8471], ["O", "1a", 0.146, 0.7987, 0.8491], ["O", "1a", 0.253, 0.4176, 0.4456], ["O", "1a", 0.3171, 0.146, 0.1254], ["O", "1a", 0.4363, 0.8677, 0.2462], ["O", "1a", 0.6175, 0.3173, 0.2093], ["O", "1a", 0.7242, 0.0377, 0.3308], ["O", "1a", 0.8414, 0.7179, 0.0058], ["O", "1a", 0.94, 0.3789, 0.6074]], "relaxed_in": "r²SCAN+rVV10", "starting_structure": "a measured one from the Crystallography Open Database"}, "ground_state": {"method": "r²SCAN+rVV10", "program": "dft", "energy_above_hull_meV_per_atom": 186, "magnetic_order": "none"}, "notes_on_the_results": {"notes": ["Without the coupling, neither edge is a threefold level that lies clear of the other bands, so no split-off energy is given.", "Spins at the valence edge: the band's two branches lie within 1 meV of each other. Near the zone-boundary point k = (0, 0.5, 0.5) they have no splitting that is linear in k, or one with a coefficient under 0.05 eV Å.", "Spins at the conduction edge: the band's two branches lie within 1 meV of each other. Near the zone-boundary point k = (0, 0.5, 0) they have no splitting that is linear in k, or one with a coefficient under 0.05 eV Å.", "The remaining notes are on the crystal's structure and ground state.", "Its volume ends 9% smaller than in the measured structure from which it began. The calculation leaves out thermal and zero-point expansion."]}, "run_times": {"this_property": ["r²SCAN single point, 2 runs (50 atoms): 11 s (24 k-points) and 28 s (105 k-points) on 16 vCPUs (Intel Xeon).", "r²SCAN single point with band energies, 2 runs (50 atoms, 24 k-points): 26 s (bands at 109 k-points) and 36 s (bands at 61 k-points) on 16 vCPUs (Intel Xeon).", "r²SCAN+SOC single point with band energies (50 atoms, 24 k-points, with a search for the band edges over many further k-points): 75 s on 16 vCPUs (Intel Xeon).", "Together these used 47 vCPU-minutes."]}}